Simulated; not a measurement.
{"formula": "Cu3ZnF8", "space_group": "P1", "property": "band gap", "method": {"name": "HSE06, without phonons or spin–orbit coupling", "program": "dft", "known_error": "In our tests on 44 magnetic insulators of 3d metals, HSE06 missed the measured gap, mostly an edge of absorption, by 0.7 eV on average, and was usually too wide."}, "notes": ["Whether the gap is direct is judged in the zone of the magnetic cell, which is twice as large as the crystal's primitive cell and folds its bands.", "Excitations within a partly filled d shell can absorb light far below this gap.", "The remaining notes are on the crystal's structure and ground state.", "r²SCAN can choose the wrong magnetic order, or give one to a crystal that really has none."], "caution": "The crystal's structure or ground state is in some doubt; see the notes after the results.", "values": {"band_gap_eV": 4.3, "gap_type": "indirect", "least_direct_gap_eV": 4.36, "sizes_of_the_largest_moments_within_atomic_spheres_μB": {"Cu": 0.83}}, "structure": {"cell": {"a": 3.733, "b": 6.613, "c": 6.81, "alpha": 62.19, "beta": 87.75, "gamma": 82.53}, "sites": [["Cu", "1a", 0, 0, 0], ["Cu", "1a", 0.014, 0.7899, 0.579], ["Cu", "1a", 0.4603, 0.4783, 0.9892], ["Zn", "1a", 0.478, 0.2733, 0.5674], ["F", "1a", 0.0639, 0.7331, 0.8764], ["F", "1a", 0.415, 0.5275, 0.682], ["F", "1a", 0.4708, 0.4815, 0.2596], ["F", "1a", 0.4974, 0.0236, 0.9585], ["F", "1a", 0.5649, 0.9824, 0.5353], ["F", "1a", 0.9132, 0.3025, 0.0433], ["F", "1a", 0.985, 0.2144, 0.6696], ["F", "1a", 0.9953, 0.7992, 0.307]], "relaxed_in": "r²SCAN", "starting_structure": "a calculated one from the Alexandria database"}, "ground_state": {"method": "r²SCAN", "program": "dft", "energy_above_hull_meV_per_atom": 75, "band_gap_eV": 1.1, "magnetic_order": "antiferromagnetic"}, "notes_on_the_results": {"notes": ["The remaining notes are on the crystal's structure and ground state.", "The crystal's relaxation began in space group Cm with 12 atoms in the primitive cell, and didn't keep that symmetry."]}, "run_times": {"this_property": ["HSE06 single point with band energies (24 atoms, 36 k-points, bands at 6 k-points, spin-polarised): 4.5 min on 16 vCPUs (Intel Xeon).", "PBEsol+U single point (24 atoms, 12 k-points, spin-polarised): 14 s on 4 vCPUs (Intel Xeon).", "PBEsol+U single point (24 atoms, 12 k-points, spin-polarised): 14 s on 16 vCPUs (Intel Xeon).", "PBEsol+U search for the lowest filling of the orbitals (24 atoms, 12 k-points, spin-polarised, light settings): 35 s on 4 vCPUs (Intel Xeon).", "HSE06 single point with band energies (24 atoms, 36 k-points, bands at 6 k-points, spin-polarised): 11 min on 16 vCPUs (Intel Xeon).", "Together these used 4.3 vCPU-hours."]}}